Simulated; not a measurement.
{"material": "amorphous Al₀.₉Mg₀.₁O₁.₄₅ on SiGe", "family": "amorphous insulators on silicon, germanium and other cubic channels", "design": {"channel": "SiGe", "host": "Al", "guest": "Mg", "share": 0.1, "nitrogen": 0}, "what": "one periodic stack of amorphous Al₀.₉Mg₀.₁O₁.₄₅ and SiGe(001), with two interfaces", "formula": "Al54Mg6Ge44O103Si44", "method": "A stack is periodic, with two abrupt interfaces on SiGe(001), and has no native oxide, interlayer, hydrogen or fixed charge. The insulator has just enough extra anions to take the electrons of the faces' cut bonds. The channel is an unstrained, ordered cell of eight atoms, and not a random alloy. The insulator was melted and quenched between the faces by the learned potential PET-MAD, with every mass set to 25 u, under restraints that keep the channel whole, its back bonds free of anions, the anions apart and the film unpolarised. Then r²SCAN relaxed it for up to about eight steps at one k-point, with the channel's inner planes held, and lined up the two sides by the potentials at their atoms. The insulator's edges are medians over 6 cells of the glass alone, which PET-MAD quenched and r²SCAN relaxed. They are from PBE0 with 1/ε∞ of exact exchange, in one snapshot of PET-MAD's zero-point and 300 K vibrations. The channel's edges are HSE06's at r²SCAN's lattice, with the valence edge raised as spin–orbit coupling raises r²SCAN's. The code is our DFT code, but for the channel's lattice and spin–orbit shift and the glass's ε∞, which are VASP's.", "check_against_measurements": {"summary": "This method failed its check, against internal photoemission from one group on 12 channels and photoemission from seven groups on silicon. Between channels, a change in the insulator's conduction edge over the channel's valence edge was 0.68 eV off (root mean square), where 0.5 was allowed and predicting no change gives 0.70. A change of insulator was 0.69 eV off for electrons, against 0.64, and 0.87 for holes, against 0.92. Without silica, both were about twice as far off as predicting no change. Against internal photoemission, the conduction edges of insulators other than silica lay 0.5 eV too low on silicon, on average, and 0.5 eV too high on germanium. Barriers for holes were 0.7 eV too high on average, and Al₂O₃'s and HfO₂'s on silicon 0.9 to 2.3 eV too high. Nine of the alloy channels weren't compared, SiGe among them. The channel's gap, which the barrier for electrons subtracts, is unchecked, as are the density, the permittivity and the bonds.", "properties": {}}, "caveats": ["The potential feels no long-range field, and it sets where the ions near the interface end up, and so the interface's dipole. Melting eight pairs again in r²SCAN moved their mean barriers by up to 0.7 eV, and the standard errors leave that out.", "A stack has a gap if r²SCAN gives it over 0.3 eV at its one k-point. The others are averaged in, and the mean is unsound if they are the majority.", "By our own rule, a cell is partly crystallised if its cations' strongest Bragg peak is over half a perfect crystal's. Glassy ones have 0.15 to 0.4 of it, and some lie between.", "The hybrid's gaps of these glasses can miss those of real films by about 2 eV either way. Silica's is 9.9 eV against a measured 8.9 (Afanas'ev and Stesmans, 2000)."], "this_stack": {"electron_barrier_ev": 1.414, "hole_barrier_ev": 4.79, "r2scan_gap_at_one_k_point_ev": 1.018}, "mean_of_all_stacks": {"electron_barrier_ev": 1.833, "hole_barrier_ev": 4.37, "percent_with_a_gap": 100.0}, "partly_crystallised": false, "strongest_bragg_peak_of_the_cations": 0.171, "mean_atom_of_the_channel_faces": {"bonds_to_insulator_anions": 2.062, "bonds_to_insulator_cations": 0.0, "bonds_along_the_face": 0.0, "share_with_under_four_bonds": 0.0}, "largest_force_left_ev_angstrom": 0.074, "quench_ps": 14.1, "structure_from_learned_potential": {"lattice_angstrom": [[11.106, 0.0, 0.0], [0.0, 11.106, 0.0], [0.0, 0.0, 32.069]], "sites_fractional": [["Si", 0.031, 0.0074, 0.4354], ["Ge", 0.2224, 0.2365, 0.4317], ["Si", 0.0255, 0.5263, 0.4333], ["Ge", 0.2329, 0.7252, 0.418], ["Si", 0.5198, 0.0272, 0.4343], ["Ge", 0.7387, 0.2274, 0.4381], ["Si", 0.5084, 0.5154, 0.4416], ["Ge", 0.7102, 0.7335, 0.4337], ["Si", 0.1098, 0.3753, 0.3888], ["Ge", 0.3788, 0.1315, 0.3913], ["Si", 0.1156, 0.8762, 0.3851], ["Ge", 0.3845, 0.6044, 0.3868], ["Si", 0.6179, 0.3744, 0.3965], ["Ge", 0.8813, 0.1149, 0.394], ["Si", 0.6069, 0.8757, 0.3898], ["Ge", 0.8725, 0.627, 0.3937], ["Si", 0.9948, 0.2443, 0.3471], ["Ge", 0.2508, 0.0026, 0.3466], ["Si", 0.9945, 0.7468, 0.3461], ["Ge", 0.2436, 0.4914, 0.3454], ["Si", 0.5047, 0.2536, 0.3481], ["Ge", 0.746, 0.9974, 0.3486], ["Si", 0.4972, 0.7456, 0.3458], ["Ge", 0.7447, 0.4975, 0.3499], ["Si", 0.1223, 0.125, 0.303], ["Ge", 0.3778, 0.375, 0.303], ["Si", 0.1223, 0.625, 0.303], ["Ge", 0.3778, 0.875, 0.303], ["Si", 0.6223, 0.125, 0.303], ["Ge", 0.8778, 0.375, 0.303], ["Si", 0.6223, 0.625, 0.303], ["Ge", 0.8778, 0.875, 0.303], ["Si", 0.0027, 0.0, 0.2597], ["Ge", 0.2472, 0.25, 0.2597], ["Si", 0.0027, 0.5, 0.2597], ["Ge", 0.2472, 0.75, 0.2597], ["Si", 0.5027, 0.0, 0.2597], ["Ge", 0.7472, 0.25, 0.2597], ["Si", 0.5027, 0.5, 0.2597], ["Ge", 0.7472, 0.75, 0.2597], ["Si", 0.1223, 0.375, 0.2165], ["Ge", 0.3778, 0.125, 0.2165], ["Si", 0.1223, 0.875, 0.2165], ["Ge", 0.3778, 0.625, 0.2165], ["Si", 0.6223, 0.375, 0.2165], ["Ge", 0.8778, 0.125, 0.2165], ["Si", 0.6223, 0.875, 0.2165], ["Ge", 0.8778, 0.625, 0.2165], ["Si", 0.0027, 0.25, 0.1732], ["Ge", 0.2472, 0.0, 0.1732], ["Si", 0.0027, 0.75, 0.1732], ["Ge", 0.2472, 0.5, 0.1732], ["Si", 0.5027, 0.25, 0.1732], ["Ge", 0.7472, 0.0, 0.1732], ["Si", 0.5027, 0.75, 0.1732], ["Ge", 0.7472, 0.5, 0.1732], ["Si", 0.1223, 0.125, 0.1299], ["Ge", 0.3778, 0.375, 0.1299], ["Si", 0.1223, 0.625, 0.1299], ["Ge", 0.3778, 0.875, 0.1299], ["Si", 0.6223, 0.125, 0.1299], ["Ge", 0.8778, 0.375, 0.1299], ["Si", 0.6223, 0.625, 0.1299], ["Ge", 0.8778, 0.875, 0.1299], ["Si", 0.0045, 0.0041, 0.0855], ["Ge", 0.2563, 0.242, 0.0827], ["Si", 0.0087, 0.4941, 0.0883], ["Ge", 0.2392, 0.7602, 0.0901], ["Si", 0.5057, 0.9998, 0.0868], ["Ge", 0.7528, 0.2499, 0.0832], ["Si", 0.5125, 0.4932, 0.085], ["Ge", 0.7494, 0.747, 0.0855], ["Si", 0.1248, 0.373, 0.0426], ["Ge", 0.4008, 0.1215, 0.0372], ["Si", 0.13, 0.8871, 0.0426], ["Ge", 0.3842, 0.6418, 0.0546], ["Si", 0.6298, 0.3682, 0.0351], ["Ge", 0.9024, 0.1386, 0.0391], ["Si", 0.6264, 0.8797, 0.0436], ["Ge", 0.8943, 0.6252, 0.0465], ["Si", 0.0039, 0.2841, 0.9895], ["Ge", 0.2769, 0.9844, 0.9943], ["Si", 0.0225, 0.7451, 0.0046], ["Ge", 0.2365, 0.5376, 0.015], ["Si", 0.5249, 0.2259, 0.9852], ["Ge", 0.7511, 0.0185, 0.0023], ["Si", 0.4771, 0.7729, 0.0067], ["Ge", 0.7948, 0.4872, 0.9993], ["O", 0.2403, 0.7634, 0.6024], ["O", 0.5199, 0.1983, 0.93], ["Mg", 0.1887, 0.6054, 0.5833], ["Al", 0.4127, 0.8515, 0.7614], ["Al", 0.0721, 0.5691, 0.6833], ["Al", 0.1778, 0.2965, 0.8264], ["O", 0.1763, 0.6457, 0.8229], ["O", 0.6202, 0.2019, 0.79], ["O", 0.6268, 0.1125, 0.4527], ["O", 0.8783, 0.9366, 0.6915], ["Al", 0.0528, 0.4754, 0.5257], ["Al", 0.7497, 0.1933, 0.8248], ["O", 0.4036, 0.3184, 0.5538], ["Al", 0.9764, 0.4535, 0.6066], ["O", 0.4568, 0.984, 0.4797], ["O", 0.8913, 0.7301, 0.6356], ["Al", 0.8887, 0.641, 0.9127], ["O", 0.0355, 0.7757, 0.765], ["O", 0.4373, 0.9784, 0.7961], ["Mg", 0.4269, 0.7616, 0.9204], ["Al", 0.7746, 0.8142, 0.5303], ["O", 0.6621, 0.5634, 0.6737], ["O", 0.7362, 0.3741, 0.7256], ["Al", 0.1113, 0.0938, 0.9153], ["Al", 0.1603, 0.6748, 0.7696], ["Al", 0.6313, 0.4096, 0.6849], ["O", 0.7809, 0.986, 0.9473], ["O", 0.555, 0.2651, 0.6063], ["Al", 0.8864, 0.7008, 0.7681], ["O", 0.2877, 0.6547, 0.903], ["O", 0.9634, 0.2443, 0.7131], ["O", 0.299, 0.0588, 0.5868], ["Al", 0.1758, 0.3948, 0.7494], ["O", 0.9951, 0.9381, 0.4769], ["Al", 0.5554, 0.5851, 0.7967], ["O", 0.2528, 0.9353, 0.6662], ["Al", 0.1378, 0.3374, 0.9065], ["O", 0.6413, 0.5163, 0.8406], ["O", 0.8666, 0.696, 0.7122], ["O", 0.7872, 0.5756, 0.9512], ["O", 0.3032, 0.5345, 0.9654], ["O", 0.526, 0.7386, 0.7735], ["O", 0.0627, 0.2241, 0.9475], ["Al", 0.4211, 0.1748, 0.5897], ["Al", 0.2489, 0.0701, 0.639], ["O", 0.4382, 0.4677, 0.4827], ["O", 0.0247, 0.06, 0.5587], ["O", 0.4337, 0.2329, 0.7374], ["O", 0.7636, 0.6735, 0.5574], ["Al", 0.7983, 0.5136, 0.8258], ["Al", 0.4161, 0.3162, 0.7888], ["Al", 0.5363, 0.961, 0.5283], ["O", 0.9723, 0.32, 0.6393], ["O", 0.0068, 0.9881, 0.9054], ["O", 0.7862, 0.3543, 0.8109], ["Al", 0.0402, 0.5646, 0.8494], ["Al", 0.5978, 0.9536, 0.6052], ["O", 0.9835, 0.476, 0.4782], ["O", 0.5284, 0.686, 0.9721], ["Al", 0.7043, 0.5437, 0.5791], ["O", 0.5819, 0.7053, 0.8941], ["O", 0.823, 0.7879, 0.8968], ["O", 0.9271, 0.4961, 0.6871], ["O", 0.7355, 0.8172, 0.4793], ["O", 0.3048, 0.3196, 0.9099], ["O", 0.6326, 0.8541, 0.6562], ["Al", 0.9876, 0.1761, 0.7634], ["Al", 0.8154, 0.3082, 0.5373], ["O", 0.117, 0.4205, 0.856], ["Al", 0.9499, 0.8001, 0.6813], ["O", 0.1312, 0.6228, 0.4443], ["O", 0.5381, 0.4385, 0.7719], ["O", 0.7203, 0.1466, 0.8747], ["O", 0.9631, 0.371, 0.5559], ["Mg", 0.6194, 0.5895, 0.9348], ["O", 0.3219, 0.7848, 0.4574], ["O", 0.3007, 0.2054, 0.8081], ["Al", 0.4726, 0.8552, 0.6696], ["O", 0.387, 0.7169, 0.6715], ["O", 0.0996, 0.7314, 0.6793], ["Al", 0.8617, 0.3459, 0.6875], ["Al", 0.3762, 0.288, 0.69], ["O", 0.3849, 0.8241, 0.8588], ["Al", 0.3104, 0.0558, 0.8214], ["O", 0.9448, 0.5797, 0.8006], ["Al", 0.0809, 0.256, 0.6742], ["O", 0.0459, 0.6527, 0.8995], ["O", 0.1348, 0.1062, 0.4453], ["O", 0.5501, 0.5303, 0.595], ["O", 0.1792, 0.9815, 0.8141], ["Al", 0.9094, 0.6982, 0.5815], ["O", 0.1031, 0.4524, 0.9399], ["O", 0.6361, 0.8777, 0.8338], ["O", 0.6467, 0.1274, 0.9792], ["O", 0.4675, 0.9288, 0.7177], ["O", 0.7007, 0.0288, 0.728], ["Mg", 0.4923, 0.5816, 0.6521], ["O", 0.7297, 0.6419, 0.7882], ["O", 0.7325, 0.315, 0.6551], ["Al", 0.0425, 0.9377, 0.5296], ["Al", 0.5059, 0.4712, 0.8627], ["O", 0.8857, 0.3648, 0.9806], ["O", 0.8296, 0.5233, 0.6138], ["O", 0.9278, 0.8257, 0.5485], ["O", 0.0835, 0.2909, 0.7802], ["Al", 0.6715, 0.8254, 0.8857], ["O", 0.2307, 0.0367, 0.9457], ["O", 0.4221, 0.8541, 0.5396], ["O", 0.8076, 0.2068, 0.5787], ["Al", 0.1667, 0.5959, 0.9326], ["O", 0.473, 0.412, 0.6774], ["Al", 0.3134, 0.6827, 0.8506], ["O", 0.1084, 0.1344, 0.6442], ["Mg", 0.9821, 0.1751, 0.5955], ["O", 0.6642, 0.9006, 0.5561], ["Al", 0.6981, 0.2081, 0.6164], ["O", 0.6097, 0.6162, 0.4533], ["O", 0.2096, 0.485, 0.5364], ["O", 0.1385, 0.2001, 0.8729], ["O", 0.5081, 0.4668, 0.9164], ["O", 0.401, 0.0751, 0.8668], ["O", 0.8122, 0.8507, 0.7743], ["O", 0.53, 0.0713, 0.5673], ["O", 0.3606, 0.1876, 0.6471], ["O", 0.1131, 0.5169, 0.6333], ["O", 0.8556, 0.1232, 0.7885], ["O", 0.6886, 0.06, 0.6353], ["Al", 0.3247, 0.881, 0.4969], ["Al", 0.8474, 0.9907, 0.7502], ["Al", 0.6531, 0.0885, 0.9199], ["Al", 0.6681, 0.3454, 0.7733], ["O", 0.7986, 0.2671, 0.4865], ["Al", 0.3239, 0.3936, 0.5118], ["O", 0.4261, 0.5811, 0.8318], ["O", 0.2491, 0.2923, 0.4814], ["O", 0.2849, 0.4109, 0.7861], ["Al", 0.1196, 0.9115, 0.7723], ["Al", 0.5401, 0.3847, 0.5713], ["O", 0.9459, 0.7914, 0.9651], ["Mg", 0.5381, 0.084, 0.7503], ["Al", 0.9031, 0.8994, 0.9271], ["Al", 0.8147, 0.6053, 0.6671], ["O", 0.5798, 0.9503, 0.9033], ["O", 0.1309, 0.6541, 0.987], ["Al", 0.4187, 0.223, 0.8866], ["O", 0.4236, 0.3337, 0.9867], ["O", 0.019, 0.021, 0.7505], ["O", 0.4651, 0.3253, 0.8457], ["O", 0.259, 0.8029, 0.7591], ["Al", 0.4906, 0.9415, 0.8534], ["O", 0.4481, 0.9041, 0.6179], ["O", 0.0163, 0.5896, 0.5657], ["O", 0.8793, 0.5355, 0.8717], ["O", 0.1403, 0.5473, 0.7337], ["Al", 0.3146, 0.8948, 0.5789], ["Al", 0.3836, 0.4172, 0.9442], ["O", 0.2012, 0.8944, 0.5307], ["Al", 0.2418, 0.7833, 0.6571], ["O", 0.2089, 0.3233, 0.7002], ["Al", 0.7248, 0.9667, 0.6786], ["Al", 0.6718, 0.7938, 0.7903], ["O", 0.3803, 0.8576, 0.9792], ["O", 0.6899, 0.409, 0.5493]]}, "structure_after_r2scan": {"lattice_angstrom": [[11.106, 0.0, 0.0], [0.0, 11.106, 0.0], [0.0, 0.0, 32.069]], "sites_fractional": [["Si", 0.0298, 0.0066, 0.4337], ["Ge", 0.2197, 0.2358, 0.4306], ["Si", 0.0244, 0.5259, 0.4324], ["Ge", 0.2314, 0.7259, 0.4178], ["Si", 0.5175, 0.0271, 0.4331], ["Ge", 0.7362, 0.2277, 0.4369], ["Si", 0.5065, 0.5152, 0.4402], ["Ge", 0.7068, 0.7347, 0.4332], ["Si", 0.1089, 0.3746, 0.3884], ["Ge", 0.3766, 0.1323, 0.3908], ["Si", 0.1151, 0.8744, 0.3847], ["Ge", 0.3822, 0.6071, 0.3866], ["Si", 0.6167, 0.3736, 0.3966], ["Ge", 0.8797, 0.1164, 0.3938], ["Si", 0.6054, 0.8749, 0.3894], ["Ge", 0.8708, 0.6289, 0.3942], ["Si", 0.9941, 0.2443, 0.3466], ["Ge", 0.2496, 0.0013, 0.3462], ["Si", 0.9934, 0.7463, 0.3456], ["Ge", 0.2432, 0.4908, 0.3451], ["Si", 0.504, 0.2534, 0.3476], ["Ge", 0.7454, 0.9967, 0.3481], ["Si", 0.4963, 0.7454, 0.3451], ["Ge", 0.7441, 0.4973, 0.3498], ["Si", 0.1223, 0.125, 0.303], ["Ge", 0.3778, 0.375, 0.303], ["Si", 0.1223, 0.625, 0.303], ["Ge", 0.3778, 0.875, 0.303], ["Si", 0.6223, 0.125, 0.303], ["Ge", 0.8778, 0.375, 0.303], ["Si", 0.6223, 0.625, 0.303], ["Ge", 0.8778, 0.875, 0.303], ["Si", 0.0027, 0.0, 0.2597], ["Ge", 0.2472, 0.25, 0.2597], ["Si", 0.0027, 0.5, 0.2597], ["Ge", 0.2472, 0.75, 0.2597], ["Si", 0.5027, 0.0, 0.2597], ["Ge", 0.7472, 0.25, 0.2597], ["Si", 0.5027, 0.5, 0.2597], ["Ge", 0.7472, 0.75, 0.2597], ["Si", 0.1223, 0.375, 0.2165], ["Ge", 0.3778, 0.125, 0.2165], ["Si", 0.1223, 0.875, 0.2165], ["Ge", 0.3778, 0.625, 0.2165], ["Si", 0.6223, 0.375, 0.2165], ["Ge", 0.8778, 0.125, 0.2165], ["Si", 0.6223, 0.875, 0.2165], ["Ge", 0.8778, 0.625, 0.2165], ["Si", 0.0027, 0.25, 0.1732], ["Ge", 0.2472, 0.0, 0.1732], ["Si", 0.0027, 0.75, 0.1732], ["Ge", 0.2472, 0.5, 0.1732], ["Si", 0.5027, 0.25, 0.1732], ["Ge", 0.7472, 0.0, 0.1732], ["Si", 0.5027, 0.75, 0.1732], ["Ge", 0.7472, 0.5, 0.1732], ["Si", 0.1223, 0.125, 0.1299], ["Ge", 0.3778, 0.375, 0.1299], ["Si", 0.1223, 0.625, 0.1299], ["Ge", 0.3778, 0.875, 0.1299], ["Si", 0.6223, 0.125, 0.1299], ["Ge", 0.8778, 0.375, 0.1299], ["Si", 0.6223, 0.625, 0.1299], ["Ge", 0.8778, 0.875, 0.1299], ["Si", 0.0028, 0.0048, 0.0856], ["Ge", 0.2548, 0.2432, 0.0829], ["Si", 0.0061, 0.4955, 0.0883], ["Ge", 0.239, 0.7595, 0.0902], ["Si", 0.5033, 0.001, 0.0868], ["Ge", 0.7514, 0.2514, 0.083], ["Si", 0.5106, 0.494, 0.085], ["Ge", 0.7473, 0.7485, 0.0859], ["Si", 0.1218, 0.3732, 0.0421], ["Ge", 0.3952, 0.121, 0.0373], ["Si", 0.1253, 0.8848, 0.0427], ["Ge", 0.3815, 0.6399, 0.0536], ["Si", 0.6266, 0.3686, 0.0345], ["Ge", 0.8978, 0.1363, 0.0383], ["Si", 0.6221, 0.8785, 0.0433], ["Ge", 0.8892, 0.6256, 0.0463], ["Si", 0.9973, 0.2837, 0.9903], ["Ge", 0.2708, 0.9829, 0.9953], ["Si", 0.0171, 0.7442, 0.0046], ["Ge", 0.2324, 0.5379, 0.0144], ["Si", 0.5179, 0.2279, 0.9859], ["Ge", 0.743, 0.0197, 0.0024], ["Si", 0.4721, 0.773, 0.0063], ["Ge", 0.7911, 0.4863, 0.9995], ["O", 0.2314, 0.7647, 0.6016], ["O", 0.5102, 0.1974, 0.9302], ["Mg", 0.1806, 0.6058, 0.5825], ["Al", 0.4028, 0.8505, 0.7614], ["Al", 0.0623, 0.569, 0.6827], ["Al", 0.169, 0.2961, 0.8261], ["O", 0.1668, 0.6449, 0.8227], ["O", 0.6106, 0.2028, 0.7895], ["O", 0.6255, 0.1115, 0.451], ["O", 0.8683, 0.9361, 0.6908], ["Al", 0.0466, 0.4747, 0.5253], ["Al", 0.7394, 0.1939, 0.8246], ["O", 0.3963, 0.3185, 0.5526], ["Al", 0.967, 0.4524, 0.6066], ["O", 0.4539, 0.9851, 0.4787], ["O", 0.8831, 0.73, 0.6345], ["Al", 0.8818, 0.6418, 0.9129], ["O", 0.0265, 0.7748, 0.7644], ["O", 0.4282, 0.978, 0.7957], ["Mg", 0.4201, 0.7604, 0.9203], ["Al", 0.7681, 0.8159, 0.5299], ["O", 0.6531, 0.5634, 0.6729], ["O", 0.7265, 0.3766, 0.7257], ["Al", 0.1055, 0.0941, 0.9163], ["Al", 0.1502, 0.6731, 0.7694], ["Al", 0.6214, 0.4104, 0.6848], ["O", 0.7727, 0.9847, 0.9474], ["O", 0.5469, 0.2657, 0.6051], ["Al", 0.8773, 0.7002, 0.7673], ["O", 0.2788, 0.657, 0.9026], ["O", 0.953, 0.2436, 0.7128], ["O", 0.2915, 0.0593, 0.5863], ["Al", 0.1647, 0.3939, 0.7491], ["O", 0.9912, 0.9381, 0.4754], ["Al", 0.5445, 0.5845, 0.7963], ["O", 0.2426, 0.9361, 0.6654], ["Al", 0.1293, 0.3367, 0.9064], ["O", 0.6311, 0.5145, 0.8393], ["O", 0.8582, 0.6956, 0.7113], ["O", 0.7812, 0.5739, 0.9509], ["O", 0.2951, 0.5335, 0.9641], ["O", 0.5169, 0.7374, 0.7732], ["O", 0.0569, 0.2248, 0.9479], ["Al", 0.413, 0.1756, 0.5887], ["Al", 0.2409, 0.0711, 0.6385], ["O", 0.4349, 0.4684, 0.4816], ["O", 0.0166, 0.0613, 0.5571], ["O", 0.4233, 0.2328, 0.7368], ["O", 0.7574, 0.6741, 0.5563], ["Al", 0.7891, 0.5143, 0.8253], ["Al", 0.4051, 0.3156, 0.7883], ["Al", 0.532, 0.9611, 0.5276], ["O", 0.9621, 0.3191, 0.6391], ["O", 0.0005, 0.9882, 0.907], ["O", 0.7772, 0.3543, 0.8105], ["Al", 0.0305, 0.564, 0.8493], ["Al", 0.5893, 0.9538, 0.6051], ["O", 0.981, 0.4756, 0.4773], ["O", 0.5216, 0.6873, 0.9708], ["Al", 0.6968, 0.5441, 0.5777], ["O", 0.5754, 0.7038, 0.8932], ["O", 0.8157, 0.7887, 0.8966], ["O", 0.9172, 0.4957, 0.6861], ["O", 0.7249, 0.8205, 0.4793], ["O", 0.2966, 0.3201, 0.9092], ["O", 0.6243, 0.8531, 0.6557], ["Al", 0.9768, 0.1757, 0.7633], ["Al", 0.8093, 0.3067, 0.5369], ["O", 0.1061, 0.4188, 0.8556], ["Al", 0.9402, 0.8003, 0.6803], ["O", 0.1311, 0.6211, 0.4435], ["O", 0.5261, 0.4384, 0.771], ["O", 0.7096, 0.1466, 0.8744], ["O", 0.9562, 0.3712, 0.5558], ["Mg", 0.6129, 0.5886, 0.9346], ["O", 0.3178, 0.786, 0.4578], ["O", 0.2911, 0.204, 0.8076], ["Al", 0.4644, 0.8538, 0.6692], ["O", 0.3774, 0.7164, 0.6702], ["O", 0.0902, 0.7311, 0.6783], ["Al", 0.8515, 0.346, 0.6875], ["Al", 0.3664, 0.2887, 0.6895], ["O", 0.3769, 0.824, 0.858], ["Al", 0.3012, 0.0548, 0.8213], ["O", 0.9361, 0.5792, 0.7997], ["Al", 0.0703, 0.2541, 0.6738], ["O", 0.0384, 0.6521, 0.8989], ["O", 0.1362, 0.1026, 0.4444], ["O", 0.5428, 0.5303, 0.5936], ["O", 0.1716, 0.9799, 0.8125], ["Al", 0.9028, 0.6991, 0.5804], ["O", 0.0934, 0.4532, 0.9389], ["O", 0.6276, 0.8776, 0.8335], ["O", 0.6419, 0.1303, 0.9784], ["O", 0.458, 0.926, 0.7174], ["O", 0.6908, 0.0276, 0.728], ["Mg", 0.4838, 0.5809, 0.6509], ["O", 0.7213, 0.6417, 0.7875], ["O", 0.7224, 0.3135, 0.6556], ["Al", 0.0368, 0.939, 0.5282], ["Al", 0.4965, 0.4708, 0.8625], ["O", 0.8792, 0.363, 0.9799], ["O", 0.8209, 0.5233, 0.6129], ["O", 0.9218, 0.8271, 0.5477], ["O", 0.0736, 0.2896, 0.7801], ["Al", 0.6641, 0.8251, 0.8854], ["O", 0.2256, 0.0375, 0.9466], ["O", 0.4161, 0.8567, 0.5391], ["O", 0.7995, 0.2063, 0.5787], ["Al", 0.1592, 0.5957, 0.9324], ["O", 0.4635, 0.412, 0.6768], ["Al", 0.3039, 0.6835, 0.8504], ["O", 0.0999, 0.1349, 0.6428], ["Mg", 0.9737, 0.1731, 0.5951], ["O", 0.6581, 0.9014, 0.5564], ["Al", 0.6893, 0.2085, 0.6162], ["O", 0.6084, 0.6154, 0.4524], ["O", 0.2036, 0.4843, 0.536], ["O", 0.1306, 0.199, 0.8731], ["O", 0.5008, 0.4658, 0.9161], ["O", 0.3933, 0.0751, 0.8663], ["O", 0.8033, 0.8497, 0.7738], ["O", 0.5217, 0.071, 0.5667], ["O", 0.3519, 0.1894, 0.6463], ["O", 0.1029, 0.5171, 0.6326], ["O", 0.8448, 0.1227, 0.7882], ["O", 0.6774, 0.061, 0.6356], ["Al", 0.32, 0.8844, 0.4965], ["Al", 0.8374, 0.9903, 0.75], ["Al", 0.6445, 0.0883, 0.9202], ["Al", 0.6576, 0.347, 0.7733], ["O", 0.7938, 0.2646, 0.4861], ["Al", 0.3185, 0.3953, 0.5104], ["O", 0.416, 0.5805, 0.8317], ["O", 0.244, 0.2932, 0.4803], ["O", 0.2736, 0.4097, 0.7858], ["Al", 0.1099, 0.9102, 0.7712], ["Al", 0.533, 0.3847, 0.57], ["O", 0.9401, 0.7876, 0.9644], ["Mg", 0.5284, 0.0839, 0.7501], ["Al", 0.8956, 0.8983, 0.9276], ["Al", 0.8054, 0.6056, 0.6662], ["O", 0.5715, 0.9496, 0.9032], ["O", 0.1255, 0.6538, 0.9868], ["Al", 0.4103, 0.2226, 0.8866], ["O", 0.4131, 0.3326, 0.9863], ["O", 0.0083, 0.0206, 0.7503], ["O", 0.4553, 0.3249, 0.8452], ["O", 0.2497, 0.8003, 0.7585], ["Al", 0.4825, 0.9413, 0.8534], ["O", 0.44, 0.9043, 0.6176], ["O", 0.0089, 0.5902, 0.5645], ["O", 0.8694, 0.5387, 0.871], ["O", 0.1307, 0.5466, 0.733], ["Al", 0.3076, 0.8957, 0.5783], ["Al", 0.3759, 0.4158, 0.9438], ["O", 0.1957, 0.8975, 0.53], ["Al", 0.2321, 0.7841, 0.6565], ["O", 0.1985, 0.3221, 0.6998], ["Al", 0.7148, 0.9662, 0.6785], ["Al", 0.6629, 0.7935, 0.7898], ["O", 0.3743, 0.8574, 0.9793], ["O", 0.6837, 0.4084, 0.5485]]}, "definitions": "The barrier for holes is the channel's valence edge less the insulator's, and that for electrons is the insulator's conduction edge less the channel's. By our own rule, the glass's valence edge passes over one filled level for every 20 anions, which in oxides usually puts it 0.2 to 0.7 eV under the highest, and with nitrogen can put it further. Its conduction edge passes over up to as many empty levels that are spread over fewer than ten atoms.", "run_times": ["r²SCAN and HSE06 on the channel's crystal in our DFT code (8 atoms): 40 s on 16 vCPUs (AMD EPYC).", "melt, quench and vibrations of the glass with PET-MAD, 6 runs (125 atoms): 3,907 to 4,171 s each on 4 vCPUs (AMD EPYC).", "r²SCAN relaxation of the glass in our DFT code, 6 runs (125 atoms): 93 to 195 s each on 16 vCPUs (AMD EPYC).", "levels of the glass in our DFT code, once with HSE06 and twice with dielectric-dependent PBE0, 6 runs (125 atoms): 194 to 330 s each on 16 vCPUs (AMD EPYC).", "melt and quench of the insulator on the channel with PET-MAD, 10 runs (251 atoms): 583 to 1,662 s each on 16 vCPUs (AMD EPYC, Intel Xeon).", "r²SCAN relaxation of the stack in our DFT code, 10 runs (251 atoms): 136 to 243 s each on 16 vCPUs (AMD EPYC, Intel Xeon)."]}